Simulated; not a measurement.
{"formula": "Ba3Ni", "space_group": "Cmmm", "property": "relaxed structure and formation energy", "method": {"name": "r²SCAN+rVV10", "program": "dft", "known_error": "On layered crystals in our tests, it missed measured formation enthalpies by 0.08 eV per atom and volumes by 1.9% on average. Its competing phases and elements may have used any of our builds. Put on one zero, their energies agreed within 0.13 meV per atom in nine of ten, but about one magnetic run in fifty ended in another state."}, "notes": ["A learned potential took the relaxation's first steps, and DFT finished it. No distortion of lower symmetry was looked for, except any that an order of spins or orbitals brings, so the crystal may be unstable against one.", "In our tests the cohesive energies of 22 transition metals missed by 0.4 eV per atom on average, and a compound carries its elements' errors in proportion.", "The states at the Fermi level are averaged over about 0.1 eV.", "A label such as Ba1 counts that element's sites, in the structure's order."], "caution": "Some of these results are doubtful; see the notes after them.", "structure": {"cell": {"a": 6.349, "b": 13.618, "c": 4.42}, "sites": [["Ba", "2a", 0, 0, 0], ["Ba", "4j", 0, 0.3496, 0.5], ["Ni", "2b", 0.5, 0, 0]], "relaxed_in": "r²SCAN+rVV10", "before_relaxation": {"source": "a calculated one from the Alexandria database", "space_group": "Cmmm", "cell": {"a": 6.463, "b": 13.804, "c": 4.475}, "sites": [["Ba", "2a", 0, 0, 0], ["Ba", "4j", 0, 0.3497, 0.5], ["Ni", "2b", 0.5, 0, 0]]}}, "values": {"formation_energy_eV_per_atom": null, "cohesive_energy_eV_per_atom": 2.81, "band_gap_eV": 0.0, "states_at_fermi_level_per_eV_per_atom": 0.74, "unenhanced_sommerfeld_coefficient_mJ_per_K2_per_mol_of_atoms": 1.75, "density_g_per_cm3": 4.09, "volume_Å3_per_atom": 47.77, "magnetic_order": "antiferromagnetic", "kind_of_order_is_decided_in_this_method": true, "net_moment_μB_per_formula_unit": 0.0, "dimensions_of_bonding": 2, "is_polar": false, "nearest_neighbours_Å": {"Ba–Ni": 3.01}, "neighbours": {"Ba1": "2 Ni at 3.17 Å (180° apart)", "Ba2": "2 Ni at 3.01 Å (94° apart)", "Ni": "6 Ba (4 at 3.01 and 2 at 3.17 Å) [octahedron, angles 86 to 94°]"}, "energy_above_hull_meV_per_atom": null}, "notes_on_the_results": {"notes": ["The energy above the hull has no value, since the competing phases weren't searched for spins that no one atom holds, which could lower them too. Nor were the elements, so the formation energy, which such spins could change by much of its size, has no value either. In a separate calculation of its elastic constants at 0 K, without spin, a strain lowered the structure's energy, so it came out mechanically unstable. These values are for it undistorted.", "The strongest bonds, judged by their lengths, form layers, and the shortest contact between those is Ba–Ba at 4.18 Å.", "The spin density's absolute value adds up to 1.08 μB per formula unit, and the moments within atomic spheres, without their signs, to 0.04. Before it's relaxed, this state lies 9.7 meV per atom below the one without spin. DFT often gives a metal weak moments that the real one lacks, so this one's may not be real.", "The lowest ferrimagnetic state lies 4.6 meV per atom above this one, with the full k-points and before either is relaxed.", "The Ba–Ba contact of 4.18 Å isn't counted as a bond, but is at most 5% longer than the bonds in Ba metal, so the crystal's bonding may well be three-dimensional after all."]}, "run_times": {"relaxation_and_ground_state": ["The learned potential PET-OMat, first guess at the structure, which DFT may not use (4 atoms): 8 s on 4 vCPUs (Intel Xeon).", "r²SCAN+rVV10 single point, 23 runs: from 8 s (4 atoms, 200 k-points, spin-polarised, light settings) to 7.3 min (8 atoms, 576 k-points, spin-polarised) on 4 vCPUs, summing to 29 min.", "r²SCAN+rVV10 relaxation, 2 runs (4 atoms): 26 s (192 k-points, 6 steps) and 34 s (1,152 k-points, 5 steps) on 4 vCPUs (Intel Xeon).", "r²SCAN+rVV10 relaxation (8 atoms, 576 k-points, spin-polarised, 4 steps): 1.7 min on 16 vCPUs (Intel Xeon).", "r²SCAN+rVV10 single point with band energies (8 atoms, 576 k-points, bands at 133 k-points, spin-polarised): 9.1 min on 4 vCPUs (Intel Xeon).", "Together these used 3.0 vCPU-hours."]}}